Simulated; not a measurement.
{"material": "amorphous Mg₀.₈Nb₀.₂O₁.₁₁N₀.₁₂ on monolayer MoTe₂", "family": "amorphous insulators on monolayer channels", "design": {"channel": "MoTe2", "host": "Mg", "guest": "Nb", "share": 0.2, "nitrogen": 0.1}, "what": "one cell of amorphous Mg₀.₈Nb₀.₂O₁.₁₁N₀.₁₂", "formula": "Mg44Nb11N7O61", "method": "Quenched from the melt with the learned potential PET-MAD, which also gave the vibrations, and relaxed with its cell in r²SCAN (our DFT code). The gap with vibrations is from one snapshot, so its difference from the gap at rest is noisy. A gap is at Γ. It passes over one filled level for every 20 anions, and up to as many empty ones that are spread over fewer than ten atoms. The optical permittivity is from r²SCAN in VASP.", "check_against_measurements": {"summary": "This method failed its check, against 20 barriers for holes by photoemission on MoS₂ and WS₂ of one or more layers. A change of insulator was 1.31 eV off (root mean square), where 0.5 was allowed and predicting no change gives 1.28. The values were 1.0 eV off, and the worst, one each of TiO₂ and ZnO, 2.5 eV. Three changes of channel on silica were 0.95 eV off, against 0.57. Six conduction edges by internal photoemission were from 0.4 eV too low to 1.4 eV too high. These figures are from before hydrogen was tethered to the anions in the melt. The channel's gap, which the barrier for electrons subtracts, is unchecked, as are the density, the permittivity and the bonds.", "properties": {}}, "caveats": ["By our own rule, a cell is partly crystallised if its cations' strongest Bragg peak is over half a perfect crystal's. Glassy ones have 0.15 to 0.4 of it, and some lie between.", "The hybrid's gaps of these glasses can miss those of real films by about 2 eV either way. Silica's is 9.9 eV against a measured 8.9 (Afanas'ev and Stesmans, 2000)."], "quench_ps": 14.7, "partly_crystallised": false, "density_g_cm3": 3.633, "optical_permittivity_zz": 3.525, "gap_ev": {"r2scan": 3.3, "hse06": 4.181, "dielectric_dependent_pbe0": 5.235, "dielectric_dependent_pbe0_with_vibrations": 4.913}, "cations": {"Mg": {"anions_around": 4.977, "median_bond_angstrom": 2.057}, "Nb": {"anions_around": 5.273, "median_bond_angstrom": 1.958}}, "largest_force_left_ev_angstrom": 0.034, "structure_from_learned_potential": {"lattice_angstrom": [[11.334, 0.0, 0.0], [0.0, 11.334, 0.0], [0.0, 0.0, 11.334]], "sites_fractional": [["Mg", 0.1493, 0.4286, 0.6849], ["Mg", 0.0532, 0.6829, 0.5787], ["O", 0.1148, 0.9996, 0.6642], ["Mg", 0.5223, 0.2378, 0.572], ["N", 0.7548, 0.499, 0.3437], ["O", 0.3653, 0.2185, 0.9622], ["O", 0.2223, 0.757, 0.603], ["Mg", 0.1805, 0.2694, 0.921], ["Mg", 0.7304, 0.9147, 0.2625], ["O", 0.5458, 0.3716, 0.9889], ["Mg", 0.4098, 0.3315, 0.1064], ["O", 0.9623, 0.6105, 0.4514], ["Mg", 0.7187, 0.3704, 0.4718], ["O", 0.697, 0.9037, 0.0818], ["N", 0.5501, 0.9521, 0.3037], ["O", 0.0264, 0.3594, 0.1052], ["Mg", 0.6335, 0.9981, 0.9495], ["Nb", 0.2218, 0.5397, 0.9953], ["O", 0.6646, 0.8915, 0.8012], ["Mg", 0.8695, 0.169, 0.1936], ["O", 0.5967, 0.5933, 0.819], ["O", 0.1933, 0.7167, 0.8439], ["O", 0.2207, 0.966, 0.912], ["O", 0.5219, 0.878, 0.5445], ["Nb", 0.2478, 0.1708, 0.5937], ["Mg", 0.4629, 0.7621, 0.4253], ["O", 0.9253, 0.6496, 0.194], ["O", 0.239, 0.7074, 0.0881], ["Mg", 0.7313, 0.5334, 0.9101], ["O", 0.5365, 0.3036, 0.2268], ["O", 0.7826, 0.9584, 0.5703], ["Mg", 0.4163, 0.2972, 0.3588], ["Mg", 0.6548, 0.3975, 0.133], ["Nb", 0.3057, 0.689, 0.7242], ["O", 0.4937, 0.0552, 0.8392], ["Mg", 0.0985, 0.8887, 0.8132], ["O", 0.2168, 0.5169, 0.5425], ["O", 0.4199, 0.7948, 0.772], ["Mg", 0.0331, 0.2319, 0.4426], ["Mg", 0.0118, 0.6633, 0.8414], ["O", 0.0334, 0.1607, 0.2672], ["O", 0.5233, 0.0839, 0.0937], ["O", 0.3283, 0.9292, 0.1434], ["Mg", 0.7051, 0.3234, 0.7183], ["O", 0.3635, 0.0472, 0.6318], ["Mg", 0.6154, 0.5929, 0.6426], ["O", 0.4078, 0.7135, 0.2645], ["Mg", 0.4028, 0.4701, 0.5493], ["O", 0.9741, 0.8075, 0.7067], ["O", 0.0062, 0.8619, 0.9747], ["N", 0.5219, 0.3109, 0.7528], ["O", 0.4996, 0.6143, 0.5068], ["Nb", 0.8473, 0.2316, 0.9428], ["Mg", 0.681, 0.838, 0.5034], ["O", 0.0567, 0.5947, 0.9959], ["Mg", 0.793, 0.6214, 0.4803], ["O", 0.1722, 0.6628, 0.3201], ["O", 0.9604, 0.0747, 0.4795], ["O", 0.0972, 0.2717, 0.6028], ["Mg", 0.4533, 0.6496, 0.1088], ["Mg", 0.7965, 0.1388, 0.4664], ["Mg", 0.2004, 0.9176, 0.5294], ["O", 0.3702, 0.537, 0.7131], ["Mg", 0.8749, 0.5044, 0.7243], ["O", 0.1647, 0.1617, 0.0632], ["Mg", 0.4736, 0.4742, 0.848], ["Mg", 0.0575, 0.7429, 0.0973], ["O", 0.8434, 0.638, 0.8366], ["O", 0.198, 0.4375, 0.8655], ["Nb", 0.5324, 0.2256, 0.8904], ["O", 0.6938, 0.1941, 0.6], ["O", 0.3122, 0.8782, 0.4019], ["O", 0.7935, 0.2894, 0.0872], ["O", 0.0359, 0.5563, 0.703], ["N", 0.7053, 0.1616, 0.8742], ["O", 0.9079, 0.0539, 0.7337], ["O", 0.1101, 0.8593, 0.2304], ["O", 0.3613, 0.4658, 0.3501], ["O", 0.4903, 0.1533, 0.4179], ["O", 0.0354, 0.8562, 0.4743], ["Nb", 0.2708, 0.8124, 0.251], ["Mg", 0.9332, 0.4525, 0.377], ["O", 0.7449, 0.4675, 0.616], ["Mg", 0.7967, 0.7783, 0.7496], ["Mg", 0.5639, 0.7551, 0.8712], ["Mg", 0.9732, 0.7522, 0.331], ["O", 0.7323, 0.7131, 0.6074], ["O", 0.9081, 0.09, 0.0359], ["Mg", 0.5382, 0.5162, 0.3573], ["Mg", 0.8666, 0.9194, 0.0686], ["O", 0.8995, 0.9135, 0.2415], ["O", 0.7677, 0.5262, 0.0729], ["O", 0.305, 0.2347, 0.2257], ["O", 0.2527, 0.4269, 0.1098], ["O", 0.3831, 0.5704, 0.9636], ["Nb", 0.1348, 0.2768, 0.1958], ["O", 0.8099, 0.3845, 0.8445], ["Nb", 0.5783, 0.1156, 0.2656], ["Nb", 0.2061, 0.513, 0.379], ["Mg", 0.9373, 0.5076, 0.0846], ["Mg", 0.5179, 0.9049, 0.1355], ["O", 0.4789, 0.7927, 0.0124], ["O", 0.5792, 0.565, 0.1923], ["Mg", 0.4987, 0.936, 0.7033], ["N", 0.7315, 0.748, 0.3464], ["Mg", 0.4419, 0.9946, 0.4473], ["O", 0.8734, 0.2999, 0.4367], ["Mg", 0.3233, 0.0756, 0.8308], ["Mg", 0.7352, 0.0578, 0.7179], ["Mg", 0.3333, 0.1022, 0.1], ["Mg", 0.042, 0.1615, 0.7327], ["N", 0.1032, 0.3861, 0.3397], ["O", 0.0043, 0.2428, 0.8764], ["O", 0.3429, 0.2954, 0.5465], ["O", 0.1945, 0.0951, 0.4584], ["O", 0.545, 0.3824, 0.4751], ["Mg", 0.3098, 0.8318, 0.9806], ["N", 0.7392, 0.1123, 0.2971], ["Nb", 0.7462, 0.6208, 0.2337], ["O", 0.2187, 0.1922, 0.7669], ["Mg", 0.0253, 0.9908, 0.3297], ["Mg", 0.0772, 0.0242, 0.0138], ["Nb", 0.9506, 0.9539, 0.5979]]}, "structure_after_r2scan": {"lattice_angstrom": [[11.522, 0.307, -0.095], [0.307, 11.197, 0.005], [-0.095, 0.005, 11.222]], "sites_fractional": [["Mg", 0.1535, 0.4367, 0.6884], ["Mg", 0.0486, 0.668, 0.5862], ["O", 0.1057, 0.9919, 0.6685], ["Mg", 0.5237, 0.2398, 0.5703], ["N", 0.735, 0.4949, 0.3567], ["O", 0.372, 0.2227, 0.9663], ["O", 0.2717, 0.7661, 0.5962], ["Mg", 0.1571, 0.2759, 0.9317], ["Mg", 0.7567, 0.9022, 0.2512], ["O", 0.5404, 0.3782, 0.986], ["Mg", 0.4148, 0.3361, 0.103], ["O", 0.9525, 0.5985, 0.4666], ["Mg", 0.7161, 0.363, 0.4757], ["O", 0.7105, 0.8965, 0.0754], ["N", 0.5711, 0.9458, 0.3089], ["O", 0.0789, 0.3713, 0.0823], ["Mg", 0.6368, 0.999, 0.9507], ["Nb", 0.2204, 0.5541, 0.9894], ["O", 0.6612, 0.8936, 0.8001], ["Mg", 0.8645, 0.2114, 0.2399], ["O", 0.5872, 0.589, 0.8146], ["O", 0.1751, 0.7187, 0.8184], ["O", 0.2295, 0.9622, 0.9159], ["O", 0.5077, 0.879, 0.5461], ["Nb", 0.2466, 0.1816, 0.5997], ["Mg", 0.4085, 0.7568, 0.4727], ["O", 0.9181, 0.5806, 0.229], ["O", 0.2486, 0.727, 0.0846], ["Mg", 0.7257, 0.5347, 0.9081], ["O", 0.5432, 0.2933, 0.222], ["O", 0.78, 0.9528, 0.563], ["Mg", 0.4242, 0.3026, 0.3545], ["Mg", 0.6504, 0.3989, 0.1289], ["Nb", 0.3139, 0.6892, 0.7383], ["O", 0.4923, 0.0587, 0.8431], ["Mg", 0.1063, 0.89, 0.8177], ["O", 0.1876, 0.5408, 0.5314], ["O", 0.4171, 0.8041, 0.7963], ["Mg", 0.0343, 0.2209, 0.4428], ["Mg", 0.9977, 0.6787, 0.8504], ["O", 0.034, 0.1614, 0.2613], ["O", 0.5354, 0.076, 0.0957], ["O", 0.3598, 0.9305, 0.1446], ["Mg", 0.7055, 0.3233, 0.7238], ["O", 0.3524, 0.0513, 0.6465], ["Mg", 0.6135, 0.5902, 0.6422], ["O", 0.3939, 0.7067, 0.2865], ["Mg", 0.3949, 0.4706, 0.5447], ["O", 0.9604, 0.8041, 0.7019], ["O", 0.0136, 0.8551, 0.9633], ["N", 0.523, 0.312, 0.7493], ["O", 0.4893, 0.6111, 0.5211], ["Nb", 0.8498, 0.2208, 0.9518], ["Mg", 0.6621, 0.8411, 0.481], ["O", 0.0566, 0.6089, 0.0108], ["Mg", 0.7871, 0.614, 0.4885], ["O", 0.142, 0.6776, 0.2925], ["O", 0.9596, 0.0618, 0.4653], ["O", 0.0896, 0.2794, 0.6028], ["Mg", 0.4335, 0.6344, 0.1204], ["Mg", 0.7954, 0.1224, 0.467], ["Mg", 0.197, 0.9242, 0.5304], ["O", 0.3487, 0.5263, 0.705], ["Mg", 0.876, 0.498, 0.7336], ["O", 0.1761, 0.1537, 0.0661], ["Mg", 0.4653, 0.4764, 0.842], ["Mg", 0.067, 0.76, 0.1138], ["O", 0.8322, 0.6424, 0.8376], ["O", 0.1993, 0.4377, 0.8745], ["Nb", 0.5325, 0.2263, 0.8877], ["O", 0.6975, 0.2006, 0.5935], ["O", 0.3027, 0.8958, 0.3955], ["O", 0.8131, 0.3012, 0.0968], ["O", 0.029, 0.5531, 0.7192], ["N", 0.7053, 0.1607, 0.8798], ["O", 0.9013, 0.0666, 0.7166], ["O", 0.1349, 0.9173, 0.1949], ["O", 0.3484, 0.4718, 0.3611], ["O", 0.4957, 0.1505, 0.4152], ["O", 0.0409, 0.8434, 0.4763], ["Nb", 0.2779, 0.8272, 0.2398], ["Mg", 0.9273, 0.4568, 0.3643], ["O", 0.7474, 0.4637, 0.6192], ["Mg", 0.7853, 0.7788, 0.7357], ["Mg", 0.57, 0.7521, 0.8783], ["Mg", 0.9559, 0.7218, 0.3376], ["O", 0.7115, 0.7159, 0.5995], ["O", 0.9167, 0.0813, 0.0324], ["Mg", 0.5306, 0.5295, 0.3649], ["Mg", 0.874, 0.9129, 0.0483], ["O", 0.9273, 0.8585, 0.2157], ["O", 0.7627, 0.5317, 0.0722], ["O", 0.3111, 0.2447, 0.2225], ["O", 0.309, 0.4833, 0.1118], ["O", 0.3598, 0.6068, 0.918], ["Nb", 0.1429, 0.2678, 0.2002], ["O", 0.8062, 0.3831, 0.8514], ["Nb", 0.5926, 0.107, 0.2643], ["Nb", 0.1915, 0.526, 0.3671], ["Mg", 0.9399, 0.498, 0.0785], ["Mg", 0.5395, 0.8898, 0.1413], ["O", 0.4956, 0.7704, 0.0292], ["O", 0.5715, 0.558, 0.1952], ["Mg", 0.4913, 0.9352, 0.7075], ["N", 0.7498, 0.7445, 0.3411], ["Mg", 0.4427, 0.9921, 0.4312], ["O", 0.8708, 0.29, 0.4061], ["Mg", 0.3202, 0.0813, 0.8373], ["Mg", 0.7325, 0.0572, 0.7144], ["Mg", 0.3481, 0.1039, 0.0986], ["Mg", 0.0382, 0.1625, 0.7308], ["N", 0.1054, 0.3883, 0.3327], ["O", 0.9951, 0.241, 0.8778], ["O", 0.3417, 0.3004, 0.5522], ["O", 0.1905, 0.1074, 0.4641], ["O", 0.5409, 0.3816, 0.4711], ["Mg", 0.3374, 0.8314, 0.9745], ["N", 0.7539, 0.093, 0.2903], ["Nb", 0.7392, 0.6079, 0.2384], ["O", 0.2085, 0.1993, 0.7733], ["Mg", 0.0187, 0.9769, 0.3139], ["Mg", 0.0972, 0.0072, 0.0373], ["Nb", 0.948, 0.9464, 0.5957]]}, "run_times": ["r²SCAN and HSE06 on the channel in our DFT code, 2 runs (3 to 12 atoms): 17 to 235 s each on 16 vCPUs (AMD EPYC, Intel Xeon).", "melt, quench and vibrations of the glass with PET-MAD, 6 runs (123 atoms): 2,647 to 3,826 s each on 4 vCPUs (AMD EPYC).", "r²SCAN relaxation of the glass in our DFT code, 6 runs (123 atoms): 185 to 620 s each on 16 vCPUs (AMD EPYC).", "levels of the glass in our DFT code, once with HSE06 and twice with dielectric-dependent PBE0, 6 runs (123 atoms): 442 to 707 s each on 16 vCPUs (AMD EPYC, Intel Xeon).", "melt and quench of the film with PET-MAD, 16 runs (180 atoms): 2,513 to 4,135 s each on 4 vCPUs (AMD EPYC).", "relaxation of the sheet on the film with PET-MAD and D3, 16 runs (216 atoms): 531 to 1,102 s each on 4 vCPUs (AMD EPYC).", "r²SCAN+rVV10 relaxation of the stack in our DFT code, 16 runs (216 atoms): 117 to 343 s each on 16 vCPUs (AMD EPYC, Intel Xeon)."]}